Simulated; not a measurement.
{"formula": "Ba2NiSi3", "space_group": "P-62m", "property": "optical response and colour of a metal", "method": {"name": "r²SCAN", "program": "dft", "known_error": "In our tests on 21 metals, its reflectance near 633 nm missed the measured one by 4 percentage points in the median, but by 19 to 28 in copper, TiN and AuAl₂, and in an earlier test by 38 in VN."}, "notes": ["The spectrum is that of independent particles, without local fields or spin–orbit coupling. The free electrons' damping isn't calculated, but taken as 0.1 eV. The transitions between bands are smeared by 0.1 eV, and their lifetimes, which would smooth peaks and dips, are left out.", "A reflectance is a flat surface's at normal incidence, and the colour is that of its mirror reflection in daylight. They and ε are means over polarisations. The film is free-standing and has that mean ε, and the sunlight is AM1.5G. The sphere is far smaller than the wavelength, and a value for a range is a mean over photon energy. The dip is the lowest clear local minimum from 390 to 750 nm, and its place is only rough.", "The lowest plasmon is taken as the first energy at which ε₁ rises through zero with an ε₂ under 2, or under 5 if that zero is sharp. The strongest peak of energy loss can lie far higher. Over 8 eV ε₁ often grazes zero, so the plasmon can be many eV wide, and another zero could have counted. Its energy hasn't been tested against measurement."], "values": {"unscreened_plasma_energy_of_free_electrons_eV": 2.71, "least_unscreened_plasma_energy_over_polarisations_eV": 1.36, "polarisation_of_plasmon_and_onset": "along c", "lowest_plasmon_eV": 11.99, "interband_onset_eV": null, "reflectance_percent": {"450 nm": 37, "550 nm": 35, "633 nm": 34, "650 nm": 35}, "permittivity_at_633_nm": {"ε1": 4.2, "ε2": 8.4}, "dip_in_reflectance": {"wavelength_nm": 600, "reflectance_percent": 32}, "interband_ε2": {"0.5 eV": 21, "0.75 eV": 20, "1 eV": 12, "1.25 eV": 16, "1.5 eV": 12, "2 eV": 7.9, "3 eV": 11, "5 eV": 7.9}, "colour_CIELAB": {"L*": 66, "a*": -2, "b*": -3, "C*": 4}, "sunlight_absorbed_by_an_opaque_piece_percent": 58, "daylight_through_a_10_nm_film_percent": 43, "width_of_hyperbolic_range_eV": 0.0, "absorption_of_a_small_sphere_in_water_um2_per_um3": {"400 to 700 nm": 14, "700 to 1350 nm": 8.2}, "mean_interband_ε2_from_800_to_2500_nm": 15}, "structure": {"cell": {"a": 11.429, "c": 3.89}, "sites": [["Ba", "3f", 0.2874, 0, 0], ["Ba", "3f", 0.6178, 0, 0], ["Ni", "1a", 0, 0, 0], ["Ni", "2c", "1/3", "2/3", 0], ["Si", "3g", 0.8777, 0, 0.5], ["Si", "6k", 0.2207, 0.5381, 0.5]], "relaxed_in": "r²SCAN", "starting_structure": "a measured one from the Crystallography Open Database"}, "ground_state": {"method": "r²SCAN", "program": "dft", "energy_above_hull_meV_per_atom": 2, "magnetic_order": "none"}, "notes_on_the_results": {"notes": ["The free electrons' plasma energy is 2.71 eV (1.4 across c and 4.3 along c). The plasmon is given for light polarised along c, where the crystal conducts best. That polarisation's ε₁ first rises through zero at 0.94 eV, but with an ε₂ of 8.9 that is too damped to count as a plasmon. The lowest zero that is sharp, or has little loss, is the plasmon at 11.99 eV.", "Up to 8 eV, the mean ε₂ of the transitions between bands has a local peak of 12 at 3.1 eV. For light polarised along c, the ε₂ of the transitions between bands is already over 1 at 0.3 eV, the lowest energy that is looked at, so no onset is given. A clear window, in which it stays under 1 just above the plasmon, is looked for only where the plasmon lies under 5 eV.", "At 633 nm, depending on the polarisation, it reflects 31% across c and 40% along c, a contrast of 9 points.", "Between 0.5 and 5 eV, a small sphere of it in water absorbs with its most prominent peak at 0.89 eV, where its cross-section for each volume is 7.4 μm² per μm³ and ε is −3.5 + 7.4i for the polarisation that absorbs most. By 5 eV that cross-section has risen further, to 64. The sphere's plasmon needs ε₁ near −3.5 and a small ε₂.", "From 4.20 eV to 5.09 eV, ε₁ is negative for one polarisation and positive for another, and that is the widest of several such stretches. But to count as hyperbolic it has to be larger in size than ε₂ in both, and no such range is 0.05 eV wide. Within that stretch it comes nearest at 4.67 eV, where ε is −2.5 + 9.3i across c and 2.7 + 9.9i along c."]}, "run_times": {"this_property": ["r²SCAN single point with independent-particle optics (18 atoms, 176 k-points, 167 empty bands): 62 min on 4 vCPUs (AMD EPYC)."]}}